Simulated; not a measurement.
{"formula": "Fe4RuIr5", "space_group": "P4/mmm", "property": "Mössbauer parameters", "of": {"nucleus": "193Ir"}, "method": {"name": "r²SCAN", "program": "dft", "known_error": "These runs use the DFT code's usual PAW data, as the ground state did."}, "notes": ["The hyperfine field rests on the calculated magnetic order, leaves out its orbital and dipolar parts, which can be as large, and isn't given as a value. It has hardly been tested at this nucleus, and may be several times off.", "Spin–orbit coupling is left out, which can move the gradients at and beside Ir. In our tests it moved some heavy elements' by next to nothing, and Bi's in Bi₂Se₃ by over half.", "The gradients are those of the magnetic state, whose order, uneven filling of the orbitals or slight distortion can give a site a gradient or an asymmetry that the structure's symmetry forbids.", "The remaining notes are on the crystal's structure and ground state.", "r²SCAN puts the magnetic metals Cr, Fe and Co too low in energy beside many of their compounds, so one that has been made can seem unstable, most of all where that element is among its competing phases.", "r²SCAN can give a metal moments that are too large, or that the real one lacks, and can choose the wrong order."], "caution": "Some of these results are doubtful; see the notes after them.", "values": {"sites": {"Ir1": {"isomer_shift_mm_per_s": 0.65, "quadrupole_splitting_mm_per_s": 2.06, "Vzz_1e21_V_per_m2": 13.4, "asymmetry": 0, "Vzz_axis": "along c", "contact_hyperfine_field_T": null}, "Ir2": {"isomer_shift_mm_per_s": 0.59, "quadrupole_splitting_mm_per_s": 0.77, "Vzz_1e21_V_per_m2": 4.96, "asymmetry": 0, "Vzz_axis": "along c", "contact_hyperfine_field_T": null}, "Ir3": {"isomer_shift_mm_per_s": 0.64, "quadrupole_splitting_mm_per_s": 1.62, "Vzz_1e21_V_per_m2": 10.5, "asymmetry": 0, "Vzz_axis": "along c", "contact_hyperfine_field_T": null}}, "mean_isomer_shift_mm_per_s": 0.62}, "structure": {"cell": {"a": 2.746, "c": 17.741}, "sites": [["Fe", "2g", 0, 0, 0.206], ["Fe", "2g", 0, 0, 0.4018], ["Ru", "1a", 0, 0, 0], ["Ir", "1d", 0.5, 0.5, 0.5], ["Ir", "2h", 0.5, 0.5, 0.1047], ["Ir", "2h", 0.5, 0.5, 0.3025]], "relaxed_in": "r²SCAN", "starting_structure": "a calculated one from the Alexandria database"}, "ground_state": {"method": "r²SCAN", "program": "dft", "energy_above_hull_meV_per_atom": 27, "magnetic_order": "antiferromagnetic"}, "notes_on_the_results": {"notes": ["The parameters are for atoms at rest. Velocities are for the γ ray of 73 keV. The splitting has the sign of eQVzz, for the ground level's tabulated quadrupole moment Q of +751 mb (Stone, IAEA, INDC(NDS)-0833, 2021). A site's number counts its element's sites in the structure's order.", "At Ir1 the calculation gives a contact hyperfine field of zero.", "At Ir2, a coarser mesh of k-points changes the quadrupole splitting by 0.07 mm/s.", "At Ir2 the calculation gives a contact hyperfine field of zero.", "At Ir3 the calculation gives a contact hyperfine field of zero.", "By Löwdin's projections in the DFT code, Ir1's d orbitals hold 8.09 electrons, and dxy + dx²−y² − (dxz + dyz)/2 − dz² is −0.11, with z along the axis of Vzz; Ir2's d orbitals hold 7.95 electrons, and dxy + dx²−y² − (dxz + dyz)/2 − dz² is −0.06, with z along the axis of Vzz; Ir3's d orbitals hold 8.08 electrons, and dxy + dx²−y² − (dxz + dyz)/2 − dz² is −0.12, with z along the axis of Vzz. These counts move charge from anions to cations, so they compare only between sites with like neighbours, and to about 0.03 electron. A positive imbalance makes Vzz more positive, but uneven p orbitals, which aren't counted, often outweigh it.", "The isomer shift is against Ir metal, from the density at the nucleus by a straight line that is fitted to the measured shifts of 7 sites. So few sites make the known error itself unsure, and five of them are complex ions, which we calculated in salts of our own choice."]}, "run_times": {"this_property": ["r²SCAN single point with electric field gradients (20 atoms, 768 k-points, spin-polarised): 2.3 min on 16 vCPUs (Intel Xeon).", "r²SCAN single point with electric field gradients on a coarser k-mesh as a check (20 atoms, 324 k-points, spin-polarised): 2.8 min on 4 vCPUs (Intel Xeon).", "r²SCAN single point (20 atoms, 324 k-points, spin-polarised): 27 s on 16 vCPUs (AMD EPYC).", "Together these used 55 vCPU-minutes."]}}